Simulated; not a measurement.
{"formula": "NiPdV2O8", "space_group": "P-3m1", "property": "relaxed structure and formation energy", "method": {"name": "r²SCAN+U (U = 2.4 eV on Ni and 1 eV on V)", "program": "dft", "known_error": "On oxides and halides with a U in our tests, it missed measured formation enthalpies by 0.03 eV per atom and volumes by 1% on average. Its competing phases and elements may have used any of our builds. Put on one zero, their energies agreed within 0.13 meV per atom in nine of ten, but about one magnetic run in fifty ended in another state."}, "notes": ["A learned potential took the relaxation's first steps, and DFT finished it. No distortion of lower symmetry was looked for, except any that an order of spins or orbitals brings, so the crystal may be unstable against one.", "The hull is built from a list of measured and predicted phases of these elements, in the same method. Most of those were relaxed by a learned potential and then loosely by DFT, which in a few left the potential's cell as it was.", "The energies of the metals with a U, and of O₂, F₂ and Cl₂, each have a shift that is fitted to measured formation enthalpies.", "A label such as O1 counts that element's sites, in the structure's order.", "Our list of phases has no other structure of this formula, so none was compared.", "In our tests on oxides of divalent Mn or Ni, the gap in r²SCAN with a U was mostly too narrow, by up to 1.8 eV.", "r²SCAN+U can choose the wrong magnetic order, or give one to a crystal that really has none."], "caution": "Some of these results are doubtful; see the notes after them.", "structure": {"cell": {"a": 5.577, "c": 5.512}, "sites": [["Ni", "1a", 0, 0, 0], ["Pd", "1b", 0, 0, 0.5], ["V", "2d", "1/3", "2/3", 0.1947], ["O", "2d", "1/3", "2/3", 0.9075], ["O", "6i", 0.154, 0.846, 0.2631]], "relaxed_in": "r²SCAN+U (U = 2.4 eV on Ni and 1 eV on V)", "before_relaxation": {"source": "a calculated one from the Alexandria database", "space_group": "P-3m1", "cell": {"a": 5.669, "c": 5.615}, "sites": [["Ni", "1a", 0, 0, 0], ["Pd", "1b", 0, 0, 0.5], ["V", "2d", "1/3", "2/3", 0.198], ["O", "2d", "1/3", "2/3", 0.9096], ["O", "6i", 0.1531, 0.8469, 0.2616]]}}, "values": {"formation_energy_eV_per_atom": -1.584, "energy_above_hull_meV_per_atom": 133, "band_gap_eV": 1.58, "gap_is_direct": false, "least_direct_gap_eV": 1.65, "density_g_per_cm3": 4.42, "volume_Å3_per_atom": 12.37, "magnetic_order": "ferromagnetic", "kind_of_order_is_decided_in_this_method": false, "net_moment_μB_per_formula_unit": 2.0, "dimensions_of_bonding": 3, "is_polar": false, "nearest_neighbours_Å": {"V–O": 1.58, "Pd–O": 1.98, "Ni–O": 2.08}, "neighbours": {"Ni": "6 O at 2.08 Å [NiO₆ octahedron, angles 77 to 103°]", "Pd": "6 O at 1.98 Å [PdO₆ octahedron, angles 81 to 99°]", "V": "4 O (1 at 1.58 and 3 at 1.77 Å) [VO₄, with angles of 102 and 116°]", "O1": "1 V at 1.58 Å", "O2": "1 V at 1.77 Å, 1 Pd at 1.98 Å and 1 Ni at 2.08 Å"}, "shortest_distances_of_other_pairs_Å": {"Ni–Pd": 2.76, "Ni–V": 3.39, "Pd–V": 3.63, "V–V": 3.87}, "lowest_mixture_of_other_formulas": [{"formula": "NiV2O6", "space_group": "P-1", "share_of_atoms": 0.75, "formation_energy_eV_per_atom": -2.107, "structure_is_from": "the Materials Project"}, {"formula": "PdO2", "space_group": "Pnnm", "share_of_atoms": 0.25, "formation_energy_eV_per_atom": -0.547, "structure_is_by_analogy": true}], "energy_above_that_mixture_meV_per_atom": 133}, "notes_on_the_results": {"notes": ["Another state ties with parallel spins, which are shown by convention.", "The lowest orders that were compared lie within 1 meV per magnetic atom of each other, so in this method the crystal would order only below about 10 K, if at all, unless other pairs of spins couple more strongly.", "Through its 6 O, Ni shares faces with 2 Pd, and corners with 6 V. Through its 6 O, Pd shares faces with 2 Ni, and corners with 6 V. Through its 4 O, V shares corners with 3 Ni and 3 Pd.", "The formation energy is relative to Ni's fitted energy, fcc Pd (ferromagnetic in r²SCAN, unlike the real metal; the moments lower that metal by about 10 meV per Pd atom), V's fitted energy and O₂'s fitted energy.", "The magnetic order is undecided, since the lowest states are too close to rank with confidence.", "The gap depends on the order: in r²SCAN+U and on the same k-points, another state, with opposed spins and no net moment, has a gap that is 0.08 eV wider.", "Occupations of the d shells' natural orbitals, out of 1 for each spin, with U = 2.4 eV on Ni and 1 eV on V: Ni, majority 1.00 × 3, 0.99 × 2 and minority 0.99 × 3, 0.14 × 2; V, majority 0.38, 0.34 × 2, 0.29 × 2 and minority 0.38, 0.32 × 2, 0.30 × 2.", "The band gap runs from the top of the valence bands at M in the minority spin to the bottom of the conduction bands at a point near k = (0.33, 0, 0.33) in the other. The least direct gap within one spin lies at M. Here k is in the reciprocal axes of the conventional cell."]}, "run_times": {"relaxation_and_ground_state": ["The learned potential PET-OMat, first guess at the structure, which DFT may not use (12 atoms): 8 s on 4 vCPUs (AMD EPYC).", "r²SCAN+U single point, 8 runs: from 6 s (12 atoms, 4×4×4 k-mesh, light settings) to 25 s (24 atoms, 32 k-points, spin-polarised, light settings) on 4 vCPUs, summing to 2.1 min.", "r²SCAN+U single point (24 atoms, 192 k-points, spin-polarised): 16 s on 16 vCPUs (AMD EPYC).", "r²SCAN+U relaxation (12 atoms, 4×4×4 k-mesh, spin-polarised, 6 steps): 19 s on 4 vCPUs (AMD EPYC).", "r²SCAN+U single point with band energies, 3 runs (12 atoms, 384 k-points, spin-polarised): from 8 s (bands at 11 k-points) to 11 s (bands at 31 k-points) on 16 vCPUs (AMD EPYC), summing to 30 s.", "Together these used 23 vCPU-minutes."]}}